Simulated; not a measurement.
{"formula": "Y3RhAu2In3", "space_group": "P-62m", "property": "electric field gradients and quadrupole couplings", "method": {"name": "r²SCAN", "program": "dft", "known_error": "These runs use's own PAW data, which differ from the ground state's."}, "notes": ["The gradients are for atoms at rest. Vzz is the tensor's principal value of largest size. A coupling is the size of eQVzz/h, for the isotope's tabulated quadrupole moment Q (Stone, IAEA, INDC(NDS)-0833, 2021).", "Spin–orbit coupling is left out, which can move the gradients at and beside Au and In. In our tests it moved some heavy elements' by next to nothing, and Bi's in Bi₂Se₃ by over half."], "caution": "Some of these results are doubtful; see the notes after them.", "structure": {"cell": {"a": 7.698, "c": 3.895}, "sites": [["Y", "3f", 0.4018, 0, 0], ["Rh", "1a", 0, 0, 0], ["Au", "2d", "1/3", "2/3", 0.5], ["In", "3g", 0.7478, 0, 0.5]], "relaxed_in": "r²SCAN", "starting_structure": "a calculated one from the Open Quantum Materials Database"}, "values": {"sites": {"Y": {"Vzz_1e21_V_per_m2": -2.06, "asymmetry": 0.28}, "Rh": {"Vzz_1e21_V_per_m2": 6.16, "asymmetry": 0.0}, "Au": {"Vzz_1e21_V_per_m2": 27.4, "asymmetry": 0.0, "Vzz_axis": "along c", "isotope": "197Au", "quadrupole_coupling_size_MHz": 362, "highest_NQR_line_MHz": 181}, "In": {"Vzz_1e21_V_per_m2": 1.67, "asymmetry": 0.26, "isotope": "115In", "quadrupole_coupling_size_MHz": 31.2, "highest_NQR_line_MHz": 5.18}}}, "ground_state": {"method": "r²SCAN", "program": "dft", "energy_above_hull_meV_per_atom": 0, "magnetic_order": "none"}, "notes_on_the_results": {"notes": ["By Löwdin's projections in the DFT code, Au's d orbitals hold 9.55 electrons, and dxy + dx²−y² − (dxz + dyz)/2 − dz² is −0.01, with z along the axis of Vzz. These counts move charge from anions to cations, so they compare only between sites with like neighbours, and to about 0.03 electron. A positive imbalance makes Vzz more positive, but uneven p orbitals, which aren't counted, often outweigh it.", "The gradient at Au is less sure than the known error says. Those of linear gold(I) were 11 to 38% too small, and those of square-planar gold(III) up to 1.9 mm/s off, most of all where the measured one is near zero.", "At Y, Rh and In, a coarser mesh of k-points may change the gradient by up to a quarter, or by 0.04 × 10²¹ V/m² where it is small."]}, "run_times": {"this_property": ["r²SCAN single point with electric field gradients (9 atoms, 2,541 k-points): 2.7 min on 4 vCPUs (Intel Xeon).", "r²SCAN single point with electric field gradients on a coarser k-mesh as a check (9 atoms, 1,296 k-points): 44 s on 4 vCPUs (Intel Xeon).", "r²SCAN single point (9 atoms, 637 k-points): 36 s on 4 vCPUs (AMD EPYC).", "Together these used 16 vCPU-minutes."]}}